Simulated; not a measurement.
{"formula": "Ba3Bi2O8", "space_group": "R-3m", "property": "infrared spectrum", "method": {"name": "r²SCAN, from the harmonic vibrations at Γ and the Born charges", "program": "dft", "known_error": "In our tests of r²SCAN on 200 measured infrared and Raman lines of 41 crystals, half of the frequencies were within 1.6% and nine in ten within 7%, soft ones worst, but no intensity was compared with a measurement."}, "notes": ["By symmetry, the optical modes are 5A1g + 6Eg, seen in Raman spectra alone; 5A2u + 6Eu, seen in infrared spectra alone; and A1u + A2g, seen in neither.", "Only a few kinds of bond are examined in naming a mode's motion, so it may also stretch others.", "The lines are at their harmonic, transverse frequencies, and a negative one is imaginary. Stability away from Γ wasn't calculated. Intensities are areas, averaged over directions and for a mole of the formula as it's written. A relative one has the largest as 100, and is null where symmetry forbids the line. Brackets give the direction of the field that is absorbed. Only the main shares of the kinetic energy are given.", "The values leave out spin–orbit coupling.", "The remaining notes are on the crystal's structure and ground state.", "The gap in r²SCAN is typically 20 to 30% too narrow, by our tests."], "caution": "Some of these results are doubtful; see the notes after them.", "values": {"infrared_active_lines": 11, "strongest_line_cm-1": null, "as_calculated_for_the_unstable_structure": {"strongest_line_cm-1": 615, "its_intensity_km_per_mol": 2327, "total_intensity_km_per_mol": 6974, "highest_polar_longitudinal_frequency_cm-1": 714, "lines": [{"frequency_cm-1": -82, "symmetry": "A2g", "relative_intensity": null, "raman_active": false, "kinetic_energy": "O 100%", "motion": "turns BiO₄ groups"}, {"frequency_cm-1": -63, "symmetry": "Eu (⊥ c)", "relative_intensity": 31, "raman_active": false, "kinetic_energy": "O 63%, Ba 36%"}, {"frequency_cm-1": -10, "symmetry": "A1u", "relative_intensity": null, "raman_active": false, "kinetic_energy": "O 100%", "motion": "turns BiO₄ groups"}, {"frequency_cm-1": 38, "symmetry": "Eu (⊥ c)", "relative_intensity": 25, "raman_active": false, "kinetic_energy": "Ba 72%, O 21%"}, {"frequency_cm-1": 65, "symmetry": "Eg", "relative_intensity": null, "raman_active": true, "kinetic_energy": "Bi 50%, Ba 32%, O 18%", "motion": "shifts BiO₄ groups"}, {"frequency_cm-1": 75, "symmetry": "A1g", "relative_intensity": null, "raman_active": true, "kinetic_energy": "Bi 54%, Ba 39%", "motion": "shifts BiO₄ groups"}, {"frequency_cm-1": 75, "symmetry": "Eg", "relative_intensity": null, "raman_active": true, "kinetic_energy": "Ba 41%, O 36%, Bi 23%"}, {"frequency_cm-1": 105, "symmetry": "A2u (∥ c)", "relative_intensity": 1, "raman_active": false, "kinetic_energy": "Ba 71%, Bi 27%"}, {"frequency_cm-1": 114, "symmetry": "Eg", "relative_intensity": null, "raman_active": true, "kinetic_energy": "O 70%, Ba 22%", "motion": "turns BiO₄ groups"}, {"frequency_cm-1": 127, "symmetry": "Eu (⊥ c)", "relative_intensity": 1, "raman_active": false, "kinetic_energy": "O 47%, Ba 41%"}, {"frequency_cm-1": 143, "symmetry": "A1g", "relative_intensity": null, "raman_active": true, "kinetic_energy": "Ba 61%, Bi 34%"}, {"frequency_cm-1": 154, "symmetry": "A2u (∥ c)", "relative_intensity": 5, "raman_active": false, "kinetic_energy": "Ba 81%, Bi 17%"}, {"frequency_cm-1": 183, "symmetry": "Eu (⊥ c)", "relative_intensity": 24, "raman_active": false, "kinetic_energy": "O 64%, Bi 27%", "motion": "bends BiO₄ groups"}, {"frequency_cm-1": 198, "symmetry": "Eg", "relative_intensity": null, "raman_active": true, "kinetic_energy": "O 93%", "motion": "bends BiO₄ groups"}, {"frequency_cm-1": 212, "symmetry": "A2u (∥ c)", "relative_intensity": 54, "raman_active": false, "kinetic_energy": "O 90%", "motion": "bends BiO₄ groups"}, {"frequency_cm-1": 241, "symmetry": "Eg", "relative_intensity": null, "raman_active": true, "kinetic_energy": "O 91%", "motion": "bends BiO₄ groups"}, {"frequency_cm-1": 255, "symmetry": "Eu (⊥ c)", "relative_intensity": 0, "raman_active": false, "kinetic_energy": "O 100%", "motion": "bends BiO₄ groups"}, {"frequency_cm-1": 343, "symmetry": "A1g", "relative_intensity": null, "raman_active": true, "kinetic_energy": "O 96%", "motion": "bends BiO₄ groups"}, {"frequency_cm-1": 614, "symmetry": "Eg", "relative_intensity": null, "raman_active": true, "kinetic_energy": "O 92%", "motion": "stretches Bi–O antisymmetrically"}, {"frequency_cm-1": 615, "symmetry": "Eu (⊥ c)", "relative_intensity": 100, "raman_active": false, "kinetic_energy": "O 92%", "motion": "stretches Bi–O antisymmetrically"}, {"frequency_cm-1": 639, "symmetry": "A2u (∥ c)", "relative_intensity": 50, "raman_active": false, "kinetic_energy": "O 94%", "motion": "stretches Bi–O antisymmetrically"}, {"frequency_cm-1": 645, "symmetry": "A1g", "relative_intensity": null, "raman_active": true, "kinetic_energy": "O 93%", "motion": "stretches Bi–O antisymmetrically"}, {"frequency_cm-1": 678, "symmetry": "A1g", "relative_intensity": null, "raman_active": true, "kinetic_energy": "O 100%", "motion": "stretches Bi–O symmetrically"}, {"frequency_cm-1": 685, "symmetry": "A2u (∥ c)", "relative_intensity": 10, "raman_active": false, "kinetic_energy": "O 99%", "motion": "stretches Bi–O"}]}}, "structure": {"cell": {"a": 6.215, "c": 21.662}, "sites": [["Ba", "3a", 0, 0, 0], ["Ba", "6c", 0, 0, 0.199], ["Bi", "6c", 0, 0, 0.406], ["O", "6c", 0, 0, 0.3144], ["O", "18h", 0.1579, 0.8421, 0.1024]], "relaxed_in": "r²SCAN", "starting_structure": "a calculated one from the Open Quantum Materials Database"}, "ground_state": {"method": "r²SCAN", "program": "dft", "energy_above_hull_meV_per_atom": 99, "magnetic_order": "none"}, "notes_on_the_results": {"notes": ["No line or strength counts as a value, since the structure is unstable.", "The Born charges, as means over directions and each element's atoms, are 2.92 for Ba, 3.49 for Bi and −1.97 for O. A line's dipole needn't follow from the mean Born charges, since their principal values run from −2.89 to −1.44 for O.", "An imaginary frequency means that in r²SCAN the crystal would distort along that vibration. Moving the atoms along the vibration at 82i cm⁻¹ would lower the space group to R-3."]}, "run_times": {"this_property": ["r²SCAN DFPT Γ-point phonons, permittivity and Born charges with their ground state (13 atoms, 108 k-points, further k-points of its own for the field's response): 48 s on 16 vCPUs (AMD EPYC)."]}}